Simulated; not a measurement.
{"formula": "NbP2O7", "space_group": "Pca2_1", "property": "Bader charges", "method": {"name": "r²SCAN, with Bader's analysis of the density", "program": "our DFT code", "known_error": "In our tests on over 100 crystals, our DFT code's and VASP's mean charges of an element differed by 0.01 e in the median, and by about 0.3 e at most, in perchlorates, where our DFT code's match a calculation with all the electrons."}, "notes": ["Sites are numbered by element in the order of the structure's list, and are given only where an element's atoms differ by 0.05 e or more.", "A Bader charge is not an oxidation state: in a salt it's usually smaller, and in an alloy it also counts how the atoms share the space.", "Our own script averages the atoms' charges, and gives any maximum of the density on a bond between two like atoms of a non-metal or metalloid to those atoms.", "The remaining notes are on the crystal's structure and ground state.", "r²SCAN can choose the wrong magnetic order, or give one to a crystal that really has none."], "caution": "The crystal's structure or ground state is in some doubt; see the notes after the results.", "values": {"mean_charges_e": {"Nb": 2.7, "P": 3.93, "O": -1.51}, "charges_of_unlike_sites_e": {"O1": -1.62, "O2": -1.51, "O3": -1.5, "O4": -1.46, "O5": -1.46, "O6": -1.5, "O7": -1.51}, "mean_basin_volumes_Å3": {"Nb": 10.4, "P": 2.8, "O": 17.3}}, "structure": {"cell": {"a": 8.377, "b": 8.246, "c": 8.412}, "sites": [["Nb", "4a", 0.0078, 0.2471, 0], ["P", "4a", 0.0993, 0.3609, 0.3898], ["P", "4a", 0.1147, 0.8531, 0.1071], ["O", "4a", 0.0344, 0.7386, 0.9792], ["O", "4a", 0.0419, 0.8242, 0.2675], ["O", "4a", 0.0656, 0.3428, 0.2155], ["O", "4a", 0.0753, 0.5368, 0.4411], ["O", "4a", 0.0801, 0.0265, 0.0518], ["O", "4a", 0.2102, 0.815, 0.5976], ["O", "4a", 0.2392, 0.2988, 0.9359]], "relaxed_in": "r²SCAN", "starting_structure": "a calculated one from the Materials Project"}, "ground_state": {"method": "r²SCAN", "program": "our DFT code", "energy_above_hull_meV_per_atom": 31, "magnetic_order": "ferromagnetic", "kind_of_order_is_decided_in_this_method": false}, "notes_on_the_results": {"notes": ["The basins leave out 6% of the cell, where the density is under 0.001 electrons per bohr³.", "The remaining notes are on the crystal's structure and ground state.", "The crystal's relaxation began in space group Pa-3 with 40 atoms in the primitive cell, and didn't keep that symmetry.", "Another structure of this formula, one built by analogy with a form of VP₂O₇, in space group P2_1, lies 15 meV per atom below the crystal.", "The magnetic order is undecided, since an order that lay near or below parallel spins in rougher runs has no final run on this structure.", "Without a U, the gap in r²SCAN of a compound with moments on an open d shell can be several times too narrow."]}, "run_times": {"this_property": ["Our DFT code, r²SCAN single point with Bader charges (80 atoms, 48 k-points, spin-polarised): 6.9 min on 16 vCPUs (AMD EPYC)."]}}